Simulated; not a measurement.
{"formula": "MgMn3Se4", "space_group": "Pmn2_1", "property": "band gap", "method": {"name": "HSE06, without phonons or spin–orbit coupling", "program": "dft", "known_error": "In our tests on eight chalcogenides of divalent manganese, HSE06 missed the measured gap by 0.3 eV on average, and was about 1 eV too narrow in the one oxide."}, "notes": ["Whether the gap is direct is judged in the zone of the magnetic cell, which is twice as large as the crystal's primitive cell and folds its bands.", "Excitations within a partly filled d shell can absorb light far below this gap.", "The remaining notes are on the crystal's structure and ground state.", "r²SCAN+rVV10 can choose the wrong magnetic order, or give one to a crystal that really has none."], "caution": "The crystal's structure or ground state is in some doubt; see the notes after the results.", "structure": {"cell": {"a": 8.296, "b": 7.153, "c": 6.76}, "sites": [["Mg", "2a", 0, 0.1656, 0], ["Mn", "2a", 0, 0.8319, 0.4991], ["Mn", "4b", 0.2499, 0.3341, 0.4991], ["Se", "2a", 0, 0.1649, 0.3803], ["Se", "2a", 0, 0.8279, 0.8741], ["Se", "4b", 0.2476, 0.6658, 0.374]], "relaxed_in": "r²SCAN+rVV10", "starting_structure": "a calculated one from the Alexandria database"}, "values": {"band_gap_eV": 3.18, "gap_type": "direct", "least_direct_gap_eV": 3.18}, "ground_state": {"method": "r²SCAN+rVV10", "program": "dft", "energy_above_hull_meV_per_atom": 32, "band_gap_eV": 2.4, "magnetic_order": "antiferromagnetic"}, "notes_on_the_results": {"notes": ["The remaining notes are on the crystal's structure and ground state.", "A non-collinear magnetic order, of which none was calculated, is likely to be lower.", "In its magnetic order, a distortion strains the crystal by up to 0.4%, which is averaged out in the structure that is given."]}, "run_times": {"this_property": ["HSE06 single point with band energies (32 atoms, 8 k-points, bands at 5 k-points, spin-polarised): 1.7 min on 32 vCPUs (AMD EPYC)."]}}